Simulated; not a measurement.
{"formula": "SrMgAu2Al2", "space_group": "P-3m1", "property": "electric field gradients and quadrupole couplings", "method": {"name": "r²SCAN", "program": "dft", "known_error": "These runs use's own PAW data, which differ from the ground state's."}, "notes": ["The gradients are for atoms at rest. Vzz is the tensor's principal value of largest size. A coupling is the size of eQVzz/h, for the isotope's tabulated quadrupole moment Q (Stone, IAEA, INDC(NDS)-0833, 2021).", "Spin–orbit coupling is left out, which can move the gradients at and beside Au. In our tests it moved some heavy elements' by next to nothing, and Bi's in Bi₂Se₃ by over half."], "caution": "Some of these results are doubtful; see the notes after them.", "values": {"sites": {"Sr": {"Vzz_1e21_V_per_m2": -3.19, "asymmetry": 0.0, "isotope": "87Sr", "quadrupole_coupling_size_MHz": 23.5, "highest_NQR_line_MHz": 3.92}, "Mg": {"Vzz_1e21_V_per_m2": 0.7, "asymmetry": 0.0, "isotope": "25Mg", "quadrupole_coupling_size_MHz": 3.39, "highest_NQR_line_MHz": 1.02}, "Au": {"Vzz_1e21_V_per_m2": 13.4, "asymmetry": 0.0, "Vzz_axis": "along c (towards a neighbouring Al)", "isotope": "197Au", "quadrupole_coupling_size_MHz": 177, "highest_NQR_line_MHz": 88.3}, "Al": {"Vzz_1e21_V_per_m2": 2.34, "asymmetry": 0.0, "isotope": "27Al", "quadrupole_coupling_size_MHz": 8.29, "highest_NQR_line_MHz": 2.49}}}, "structure": {"cell": {"a": 4.46, "c": 7.552}, "sites": [["Sr", "1a", 0, 0, 0], ["Mg", "1b", 0, 0, 0.5], ["Au", "2d", "1/3", "2/3", 0.3107], ["Al", "2d", "1/3", "2/3", 0.6834]], "relaxed_in": "r²SCAN", "starting_structure": "a calculated one from the Alexandria database"}, "ground_state": {"method": "r²SCAN", "program": "dft", "energy_above_hull_meV_per_atom": 0, "magnetic_order": "none"}, "notes_on_the_results": {"notes": ["By Löwdin's projections in the DFT code, Au's d orbitals hold 9.62 electrons, and dxy + dx²−y² − (dxz + dyz)/2 − dz² is −0.04, with z along the axis of Vzz. These counts move charge from anions to cations, so they compare only between sites with like neighbours, and to about 0.03 electron. A positive imbalance makes Vzz more positive, but uneven p orbitals, which aren't counted, often outweigh it.", "The gradient at Au is less sure than the known error says. Those of linear gold(I) were 11 to 38% too small, and those of square-planar gold(III) up to 1.9 mm/s off, most of all where the measured one is near zero.", "At Sr, Mg and Al, a coarser mesh of k-points may change the gradient by up to a quarter, or by 0.04 × 10²¹ V/m² where it is small."]}, "run_times": {"this_property": ["r²SCAN single point with electric field gradients (6 atoms, 3,564 k-points): 75 s on 4 vCPUs (Intel Xeon).", "r²SCAN single point with electric field gradients on a coarser k-mesh as a check (6 atoms, 1,764 k-points): 40 s on 4 vCPUs (Intel Xeon).", "r²SCAN single point (6 atoms, 847 k-points): 12 s on 4 vCPUs (AMD EPYC).", "Together these used 8.5 vCPU-minutes."]}}